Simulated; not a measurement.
{"formula": "LaPd3", "space_group": "Pm-3m", "property": "relaxed structure and ground state", "method": {"name": "RPBE", "program": "dft", "in_general": "The crystal is relaxed with density functional theory in a plane-wave PAW code, using RPBE, a GGA functional, with spin. DFT starts from a learned potential's guess (PET-MAD or PET-OMat) where that lies near the starting structure, and from the starting structure too where the guess goes far. A few collinear magnetic orders are tried wherever a moment survives, and the relaxation keeps the starting symmetry unless such an order lowers it. All this is at 0 K, for perfectly ordered crystals, without zero-point energy, spin–orbit coupling, a Hubbard U or long-range dispersion forces."}, "structure": {"cell": {"a": 4.275}, "sites": [["La", "1a", 0, 0, 0], ["Pd", "3c", 0, 0.5, 0.5]], "relaxed_in": "RPBE", "starting_structure": "a measured one from the Crystallography Open Database", "before_relaxation": {"space_group": "Pm-3m", "cell": {"a": 4.228}, "sites": [["La", "1a", 0, 0, 0], ["Pd", "3c", 0, 0.5, 0.5]]}}, "values": {"volume_Å3_per_atom": 19.53, "density_g_per_cm3": 9.74, "formation_energy_eV_per_atom": -0.792, "band_gap_eV": 0.0, "magnetic_order": "none"}, "measured": ["Measured at an unlisted temperature: a = 4.228 Å (Croft and Levine, Journal of Applied Physics 53, 2122, 1982; COD 1523422). The relaxed volume is 3.4% larger."], "notes_on_the_results": {"notes": ["Relaxed LaPd₃: space group Pm-3m, 4 atoms in the primitive cell, 19.53 Å³ per atom, 9.74 g/cm³", "Neighbours: La has 12 Pd at 3.02 Å [cuboctahedron]. Pd has 4 La at 3.02 Å and 8 Pd at 3.02 Å [cuboctahedron].", "Formation energy: −0.792 eV per atom, from double hcp La (space group P6_3/mmc) and fcc Pd (space group Fm-3m, ferromagnetic in RPBE, unlike the real metal).", "Magnetism: no moments. No lower state came from starting with parallel spins.", "Band gap (RPBE): none, so it is a metal. The density of states at the Fermi level, averaged over about 0.1 eV, is 0.25 per eV per atom."]}, "run_times": {"this_calculation": ["RPBE single point, 4 runs (4 atoms): from 4 s (128 k-points, spin-polarised) to 5 s (500 k-points, spin-polarised, light settings) on 4 vCPUs (AMD EPYC), summing to 17 s.", "RPBE relaxation, 2 runs (4 atoms): 5 s (500 k-points, 4 steps) and 7 s (2,916 k-points, 2 steps) on 4 vCPUs (AMD EPYC).", "RPBE single point with band energies (4 atoms, 9×9×9 k-mesh, bands at 118 k-points): 5 s on 4 vCPUs (AMD EPYC).", "Together these used 2.3 vCPU-minutes."]}}